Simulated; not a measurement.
{"formula": "BeSiN2", "space_group": "Pna2_1", "property": "lattice thermal conductivity", "of": {"temperature_K": 600}, "method": {"name": "the phonons' Boltzmann equation with three-phonon, four-phonon and isotope scattering, and wave-like tunnelling between branches, on forces from r²SCAN", "program": "The DFT code, phono3py 4.13 and FourPhonon 1.3, with our own scripts for the force constants", "known_error": "In our test of r²SCAN near 300 K on 44 crystals that are bonded in three dimensions, it lay typically 13% above single crystals' measured values and 50% above polycrystals', and one in ten was off by a factor of 2."}, "notes": ["The crystal is taken as perfectly ordered, and any mixing of its elements on one kind of site, as in a solid solution, would usually lower the conductivity, and greatly if their masses differ widely.", "The conductivity is a mean over directions, for the perfect lattice as it is at 0 K, whether or not that survives to this temperature.", "The force constants were fitted to the forces in 86 randomly displaced supercells, with Born charges found by perturbation theory with r²SCAN.", "The strongest bonds set the cubic forces' share, which says little of a loosely held atom.", "The carriers' medians are weighted by the heat that each mode carries, and that of the free path needn't be the product of the other two. These medians follow whichever modes still carry the heat, so more scattering can raise them.", "Branches are counted from the lowest at each wavevector.", "The phonons' mesh has 441 wavevectors, and a listed mode's share of the heat is that of all its equivalent wavevectors together. The modes nearest Γ also stand for the longer waves that the mesh misses, so their shares, and those of the lowest frequencies, depend on the mesh.", "Tunnelling between branches is in the conductivity, and is left out of the shares of the heat and of the medians. Tunnelling isn't calculated again for any figure in grains, with one isotope or without four-phonon scattering.", "The grains' walls are taken to scatter every phonon.", "Wavevectors q are in the reciprocal axes of the conventional cell.", "The remaining notes are on the crystal's structure and ground state.", "The gap in r²SCAN is typically 20 to 30% too narrow, by our tests."], "structure": {"cell": {"a": 4.971, "b": 5.741, "c": 4.673}, "sites": [["Be", "4a", 0.083, 0.1252, 0], ["Si", "4a", 0.0851, 0.625, -0.0003], ["N", "4a", 0.0847, 0.1281, 0.3795], ["N", "4a", 0.079, 0.6221, 0.374]], "relaxed_in": "r²SCAN", "starting_structure": "a measured one from the Crystallography Open Database"}, "values": {"conductivity_W_per_m_K": 53, "conductivity_by_axis_W_per_m_K": {"a": 53, "b": 51, "c": 54}, "isotopically_pure_conductivity_W_per_m_K": 53, "conductivity_in_100_nm_grains_W_per_m_K": 33, "lattice_thermal_diffusivity_mm2_per_s": 13, "isochoric_heat_capacity_MJ_per_m3_K": 4.07, "heat_carriers": {"median_free_path_nm": 50, "median_speed_km_per_s": 6.5, "median_lifetime_ps": 7.3, "percent_of_heat_capacity_that_carries_half_the_heat": 2.2}, "frequency_below_which_heat_is_carried_cm-1": {"50%": 217, "90%": 502}, "percent_of_heat_by_frequency_cm-1": {"0 to 100": 13, "100 to 200": 32, "200 to 300": 29, "300 to 400": 7, "400 to 500": 9, "500 to 600": 7, "over 600": 3}, "percent_of_heat_by_branch": {"1": 27, "2": 23, "3": 19, "4": 4, "5": 3, "6": 1, "7 to 48": 23}, "modes_that_carry_the_most_heat": [{"branch": 3, "at": "q = (1/7, 1/7, 1/9)", "equivalent_wavevectors": 8, "frequency_cm-1": 178, "speed_km_per_s": 11, "lifetime_ps": 8.9, "percent_of_heat": 1.8}, {"branch": 3, "at": "q = (0, 1/7, 1/9)", "equivalent_wavevectors": 4, "frequency_cm-1": 136, "speed_km_per_s": 12, "lifetime_ps": 15, "percent_of_heat": 1.7}, {"branch": 2, "at": "q = (0, 0, 1/9)", "equivalent_wavevectors": 2, "frequency_cm-1": 57, "speed_km_per_s": 7.0, "lifetime_ps": 66, "percent_of_heat": 1.5}, {"branch": 3, "at": "q = (1/7, 1/7, 0)", "equivalent_wavevectors": 4, "frequency_cm-1": 157, "speed_km_per_s": 12, "lifetime_ps": 12, "percent_of_heat": 1.4}, {"branch": 3, "at": "q = (1/7, 0, 1/9)", "equivalent_wavevectors": 4, "frequency_cm-1": 148, "speed_km_per_s": 12, "lifetime_ps": 12, "percent_of_heat": 1.4}, {"branch": 1, "at": "q = (1/7, 1/7, 1/9)", "equivalent_wavevectors": 8, "frequency_cm-1": 112, "speed_km_per_s": 7.4, "lifetime_ps": 16, "percent_of_heat": 1.3}, {"branch": 2, "at": "q = (0, 1/7, 0)", "equivalent_wavevectors": 2, "frequency_cm-1": 65, "speed_km_per_s": 7.7, "lifetime_ps": 46, "percent_of_heat": 1.3}, {"branch": 3, "at": "q = (1/7, 0, 0)", "equivalent_wavevectors": 2, "frequency_cm-1": 122, "speed_km_per_s": 12, "lifetime_ps": 15, "percent_of_heat": 1.3}], "heat_capacity_weighted_anharmonic_linewidth_percent_of_frequency": 0.49, "cubic_forces_at_classical_thermal_displacements_percent_of_harmonic": 15, "four_phonon_percent_of_heat_carrying_phonons_scattering": 6, "tunnelling_percent_of_conductivity": 1}, "ground_state": {"method": "r²SCAN", "program": "dft", "energy_above_hull_meV_per_atom": 0, "magnetic_order": "none"}, "notes_on_the_results": {"notes": ["The conductivity would be 8% higher without four-phonon scattering, and 2% lower in the relaxation-time approximation.", "Our own correction for the longest sound waves, which phono3py's mesh samples poorly, gives 10% of the conductivity.", "A separate calculation of its harmonic spectrum, by frozen waves, found no imaginary mode at its own wavevectors."]}, "run_times": {"this_property": ["Drawing of randomly displaced supercells: 2 s on 4 vCPUs (Intel Xeon).", "r²SCAN single point, 62 runs: from 4 s (64 atoms, 2×2×2 k-mesh) to 19 s (80 atoms, 6 k-points) on 16 vCPUs, summing to 8.6 min.", "r²SCAN single point, 28 runs: from 7 s (48 atoms, 2×2×2 k-mesh) to 27 s (80 atoms, 4 k-points) on 4 vCPUs, summing to 6.9 min.", "r²SCAN DFPT permittivity and Born charges with their ground state (16 atoms, 72 k-points, 288-point k-mesh for the field's response in a reduced basis): 30 s on 16 vCPUs (AMD EPYC).", "phono3py and FourPhonon, phonon Boltzmann transport with three-phonon scattering and randomly sampled four-phonon processes, after a fit of force constants to given forces (16 atoms, 441 three-phonon q-points): 3.2 min on 16 vCPUs (Intel Xeon).", "Together these used 3.7 vCPU-hours."]}}